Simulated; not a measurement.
{"formula": "CeCo9Si4", "space_group": "I4/mcm", "property": "magnetic ground state among collinear orders", "method": {"name": "r²SCAN", "program": "dft", "known_error": "On metals of V to Ni other than oxides and halides in our tests, it told rightly whether a magnet has a net moment or is an antiferromagnet in 82 of 96, made strong magnets' net moments 14% too large on average, and gave moments to 13 of 22 that have no magnetic order. Its competing phases and elements may have used any of our builds. Put on one zero, their energies agreed within 0.13 meV per atom in nine of ten, but about one magnetic run in fifty ended in another state."}, "notes": ["The moments are spins alone, and a site's is that within a sphere whose radius is about 0.4 of its atom's shortest bond.", "A label such as Co1 counts that element's sites, in the structure's order.", "The polarisation is averaged over about 0.1 eV.", "Moments that are too large can reverse the polarisation's sign, as they do in iron.", "r²SCAN leaves the 4f electron of trivalent Ce at the Fermi level, which can make an insulator a metal. A partly filled 4f shell has several states in r²SCAN, and a calculation can end in one that is up to 0.1 eV per atom above the lowest.", "In our tests r²SCAN made most magnetic metals' net moments too large, a few by over half. A weak moment can be several times too large, and even a large one may not be real."], "caution": "Some of these results are doubtful; see the notes after them.", "structure": {"cell": {"a": 7.685, "c": 11.585}, "sites": [["Ce", "4a", 0, 0, 0.25], ["Co", "4d", 0, 0.5, 0], ["Co", "16k", 0.0678, 0.1966, 0], ["Co", "16l", 0.1293, 0.6293, 0.3191], ["Si", "16l", 0.1676, 0.6676, 0.1235]], "relaxed_in": "r²SCAN", "starting_structure": "a calculated one from the Materials Project"}, "values": {"magnetic_order": "ferromagnetic", "kind_of_order_is_decided_in_this_method": false, "net_moment_μB_per_formula_unit": 10.95, "magnetisation_T": 0.75, "site_moments_μB": {"Ce": -0.27, "Co1": 1.34, "Co2": 1.71, "Co3": 1.02, "Si": -0.04}, "spin_polarisation_at_fermi_level_percent": 52, "list_of_orders": [{"order": "parallel spins", "energy_meV_per_magnetic_atom": 0}, {"order": "the ground state's order (spins opposed in none of the Co2–Co2 pairs at 2.26 Å, none of the Co1–Co2 pairs at 2.39 Å, none of the Co1–Co3 pairs at 2.52 Å, none of the Co3–Co3 pairs at 2.55 Å and all of the Ce–Co3 pairs at 3.12 Å)", "energy_meV_per_magnetic_atom": 2.0}, {"order": "spins opposed in none of the Co2–Co2 pairs at 2.26 Å, none of the Co1–Co2 pairs at 2.39 Å, none of the Co1–Co3 pairs at 2.52 Å, half of the Co3–Co3 pairs at 2.55 Å and all of the Ce–Co3 pairs at 3.12 Å (0.4 μB on only half of the Ce)", "energy_meV_per_magnetic_atom": 8.7}, {"order": "spins opposed in all of the Co2–Co2 pairs at 2.26 Å, none of the Co1–Co2 pairs at 2.39 Å, none of the Co1–Co3 pairs at 2.52 Å and none of the Co3–Co3 pairs at 2.55 Å (no moment on Ce and 1.0 to 1.3 μB on Co)", "energy_meV_per_magnetic_atom": 123}]}, "measured": ["Measurements find no magnetic order, by magnetisation and heat capacity (El-Hagary et al., Physica B: Condensed Matter, 2005)."], "ground_state": {"method": "r²SCAN", "program": "dft", "energy_above_hull_meV_per_atom": 0}, "notes_on_the_results": {"notes": ["By their coarse meshes of k-points, the list's energies can be several meV off.", "The magnetic order is undecided, since the lowest states are too close to rank with confidence. The values are for one of them. The opposed moments on Ce are too small to count in the order's name, and over 0.5 μB they would make it ferrimagnetic.", "This is the lowest state found from 21 collinear starts. The list's distances and energies, per Co, are from rougher runs with fewer k-points, on the structure relaxed from parallel spins. The list leaves out further states, from +21 up.", "The minority spin has a gap of 0.07 eV, with the Fermi level within 0.05 eV of its lower edge."]}}